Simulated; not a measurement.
{"formula": "Y6Ga2Al", "space_group": "Immm", "property": "orbital make-up of the electronic states", "method": {"name": "r²SCAN, with Löwdin's projections of the states", "program": "our DFT code", "known_error": "In our tests on 61 crystals, our DFT code and VASP agreed within 0.05 eV on a centre and 1 point on a share nine times in ten, but another choice of orbitals often changes a share by 10 to 60% of itself, and typically moves a centre by 0.1 eV, or by 0.3 for an early metal's d and 0.7 for a metal's p."}, "notes": ["Our DFT code projects the states on free atoms' orbitals, made orthogonal by Löwdin's method, and our own script averages over energy, so counts and shares are approximate.", "A shell's centre is the mean energy of the middle 80% of its filled states, over all its element's atoms, and its marks are the means around their 10% and 90% points. Its count includes its share of the bonds, so a formally empty shell has one too.", "Energies are from the Fermi level, and states are counted down to −17 eV. A shell may have gaps between its marks, so its centre is a mean and needn't be a level. Weight in a distant band can pull a mark far out, and the centre too.", "Densities of states are of both spins, and are converged to about 5%, except beside narrow peaks and in dips. Those at the Fermi level are averaged over about 0.1 eV, so beside a steep edge they take in its tail.", "The rest of the states lies in shells that aren't named, such as most elements' outer s, or in no orbital, as between the atoms. Most metals' empty p shells aren't projected on, so their neighbours' counts and shares take in part of that weight.", "The d shell of Y is wide enough to take in part of the neighbours' states, so its weight in the filled states and at the Fermi level can be too high."], "values": {"filled_shells": {"Y 4d": {"electrons_per_atom": 1.9, "centre_eV": -1.29, "lower_mark_eV": -4.2, "upper_mark_eV": -0.3}, "Ga 4s": {"electrons_per_atom": 1.1, "centre_eV": -6.27, "lower_mark_eV": -7.6, "upper_mark_eV": -3.7}, "Ga 4p": {"electrons_per_atom": 2.6, "centre_eV": -1.66, "lower_mark_eV": -4.2, "upper_mark_eV": -0.5}, "Al 3p": {"electrons_per_atom": 2.6, "centre_eV": -1.61, "lower_mark_eV": -3.1, "upper_mark_eV": -0.7}}, "states_at_the_fermi_level_per_eV_per_atom": 0.43, "mean_states_per_eV_per_atom_in_ranges_from_the_fermi_level": {"−1.5 to 0 eV": 0.97, "−0.3 to 0 eV": 0.49, "0 to 0.3 eV": 0.59, "0 to 1.5 eV": 0.94}, "shares_at_the_fermi_level_percent": {"Y 4d": 77, "Ga 4p": 10, "Al 3p": 2, "the rest": 10}, "states_at_the_fermi_level_per_eV_per_atom_of_its_element": {"Y 4d": 0.5, "Ga 4s": 0.007, "Ga 4p": 0.19, "Al 3p": 0.088}}, "structure": {"cell": {"a": 9.641, "b": 9.655, "c": 10.526}, "sites": [["Y", "8l", 0, 0.2001, 0.1786], ["Y", "8m", 0.3041, 0, 0.2405], ["Y", "8n", 0.321, 0.274, 0], ["Ga", "4e", 0.1527, 0, 0], ["Ga", "4i", 0, 0, 0.3804], ["Al", "2b", 0, 0.5, 0.5], ["Al", "2d", 0.5, 0, 0.5]], "relaxed_in": "r²SCAN", "starting_structure": "a calculated one from the Alexandria database"}, "ground_state": {"method": "r²SCAN", "program": "our DFT code", "energy_above_hull_meV_per_atom": 0, "magnetic_order": "none"}, "notes_on_the_results": {"notes": ["Within 1.5 eV of the Fermi level the density of states, per eV and atom and averaged over about 0.1 eV, is highest (1.45) at −0.55 eV. It stays above half of that from −1.38 to −0.33 eV. Within 1.5 eV of the Fermi level it is lowest (0.41) at −0.05 eV."]}, "run_times": {"this_property": ["Our DFT code, r²SCAN single point with density of states (18 atoms, 5×5×5 k-mesh, 10×10×10 k-mesh for the density of states): 51 s on 16 vCPUs (AMD EPYC)."]}}